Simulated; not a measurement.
{"formula": "MgZnSeS", "space_group": "P3m1", "property": "band gap", "method": {"name": "HSE06, without phonons or spin–orbit coupling, but for the values that name the coupling", "program": "dft", "known_error": "In our tests on 150 semiconductors to which it gave 1 to 4 eV, HSE06 missed the measured gap by 0.3 eV on average, and was up to about 1 eV too narrow in ionic ones."}, "notes": ["The change that spin–orbit coupling makes to the gap is from HSE06 made self-consistent with it.", "In our tests on 16 gaps under 4 eV, HSE06 with the coupling was 0.2 eV narrower than measured on average, and it can be 1 eV narrower in an ionic crystal."], "structure": {"cell": {"a": 3.995, "c": 6.586}, "sites": [["Mg", "1a", 0, 0, 0], ["Zn", "1b", "1/3", "2/3", 0.4793], ["Se", "1b", "1/3", "2/3", 0.8512], ["S", "1a", 0, 0, 0.3727]], "relaxed_in": "r²SCAN", "starting_structure": "a calculated one from the Open Quantum Materials Database"}, "values": {"band_gap_eV": 2.86, "gap_type": "direct", "valence_top_at": "Γ", "conduction_bottom_at": "Γ", "least_direct_gap_eV": 2.86, "band_gap_with_spin_orbit_eV": 2.74, "least_direct_gap_with_spin_orbit_eV": 2.74}, "ground_state": {"method": "r²SCAN", "program": "dft", "energy_above_hull_meV_per_atom": 86, "band_gap_eV": 2.32, "magnetic_order": "none"}, "run_times": {"this_property": ["HSE06 single point (4 atoms, 144 k-points): 9 s on 16 vCPUs (AMD EPYC).", "r²SCAN+SOC single point with band energies (4 atoms, 75 k-points, with a search for the band edges over many further k-points): 5 s on 16 vCPUs (AMD EPYC).", "HSE06+SOC single point (4 atoms, 144 k-points): 33 s on 16 vCPUs (AMD EPYC).", "Together these used 13 vCPU-minutes."]}}